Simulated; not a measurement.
{"formula": "Ag2V2O7", "space_group": "C2/m", "property": "electronic permittivity and Born charges", "method": {"name": "HSE06 perturbation theory, with the ions held, on the structure from r²SCAN, in its magnetic order", "program": "dft", "known_error": "In our tests of HSE06 on 15 magnetic insulators, beside four in which it gave no value or didn't finish, the electronic permittivity was typically 6% from the measured one, and no crystal's mean error was much over 10%, except in two compounds of Eu, whose values were 20 and 51% too high, but no tested crystal had a moment on a 4d or 5d metal."}, "notes": ["The indices and the reflectance, at normal incidence, hold well below the gap and above the vibrations, and the polarisability is by Clausius and Mossotti's relation. A single permittivity is a mean over directions, and the single index and the reflectance follow from the mean electronic permittivity. The principal indices are listed lowest first, and the birefringence is their spread.", "Tensors have x along a and y in the plane of a and b, and a Born tensor is that of the atom at its site's listed position, with a row for each direction of the field. An element's sites are numbered in the structure's order.", "The structure's stability wasn't tested in HSE06.", "The remaining notes are on the crystal's structure and ground state.", "r²SCAN can choose the wrong magnetic order, or give one to a crystal that really has none."], "caution": "Some of these results are doubtful; see the notes after them.", "structure": {"cell": {"a": 7.785, "b": 8.852, "c": 4.986, "beta": 109.81}, "sites": [["Ag", "4g", 0, 0.3094, 0], ["V", "4i", 0.2008, 0, 0.4148], ["O", "2c", 0, 0, 0.5], ["O", "4i", 0.3827, 0, 0.7373], ["O", "8j", 0.2046, 0.1556, 0.2255]], "relaxed_in": "r²SCAN", "starting_structure": "a calculated one from the Alexandria database"}, "values": {"electronic_permittivity": 5.71, "refractive_index": 2.39, "principal_refractive_indices": [1.887, 2.531, 2.679], "birefringence": 0.792, "reflectance_below_the_gap": 0.168, "electronic_polarisability_Å3_per_formula_unit": 23.6, "electronic_permittivity_tensor": [[4.02, 0, 1.05], [0, 7.18, 0], [1.05, 0, 5.95]], "born_charges_e": [{"site": "Ag", "mean": 2.62, "tensor": [[1.77, 0, 0.53], [0, 3.47, 0], [0.82, 0, 2.61]]}, {"site": "V", "mean": 5.46, "tensor": [[4.86, 0, 0.72], [0, 5.61, 0], [-0.25, 0, 5.92]]}, {"site": "O1", "mean": -2.41, "tensor": [[-5.69, 0, 1.27], [0, -0.5, 0], [1.78, 0, -1.03]]}, {"site": "O2", "mean": -2.37, "tensor": [[-1.79, 0, -1.9], [0, -1.27, 0], [-1.76, 0, -4.06]]}, {"site": "O3", "mean": -2.25, "tensor": [[-1.0, 0.05, 0.01], [-0.03, -3.78, 2.17], [0.15, 2.12, -1.97]]}]}, "ground_state": {"method": "r²SCAN", "program": "dft", "energy_above_hull_meV_per_atom": 59, "magnetic_order": "antiferromagnetic"}, "notes_on_the_results": {"notes": ["Where the gap without exact exchange is narrow or closed, as it is here, HSE06's electronic permittivity can be far off.", "The remaining notes are on the crystal's structure and ground state.", "Another structure of this formula, one built by analogy with a form of Cu₂V₂O₇, in space group C2/c, lies 6 meV per atom below the crystal.", "Without a U, the gap in r²SCAN of a compound with moments on an open d shell can be several times too narrow."]}, "run_times": {"this_property": ["HSE06 single point (11 atoms, 60 k-points, spin-polarised): 37 s on 16 vCPUs (Intel Xeon).", "HSE06 DFPT permittivity and Born charges with their ground state (11 atoms, 60 k-points, further k-points of its own for the field's response, spin-polarised): 6.4 min on 32 vCPUs (Intel Xeon).", "Together these used 3.6 vCPU-hours."]}}